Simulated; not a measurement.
{"series": "recombinative desorption, as the cover of the other sites changes (reaction: H* + H* → H₂(g); crystal: Si; face: (001)-2×1; a guest atom: with one C atom in the nearest like top site that isn't bonded to the site; at neighbouring atoms of two dimers in one row (Si–H and Si–H))", "what_changes": "the cover of the other sites", "about": "These values are gathered from the members' own records, and the series may have further members that aren't given here. A pair of members is compared in the methods that have both. The methods disagree on it if two put it in opposite orders, each by more than any stated margin, and it's otherwise too close to tell if one is within that margin. Signs are counted likewise. A percentage is null where the mean size is within the margin. Agreement between methods doesn't show that they're right.", "quantities": [{"quantity": "the barrier from the lowest earlier minimum on the surface to the saddle, in eV", "methods_and_checks": ["Plane-wave PAW DFT on slabs in the DFT code, with no zero-point terms. A learned potential proposed the structures, r²SCAN+rVV10 converged them, and any other method is a single point on those. This sort of step missed our check against measurements. Against 6 measured barriers to the desorption of H₂ from Si, Ge and diamond, and of HCl and HBr from Ge, with zero-point terms added and the lowest of our mechanisms for each, r²SCAN+rVV10 was off by 0.33 eV on average (15% of their mean size), and too high in 4. On the same structures the error was 0.34 eV (15%) in HSE06-D3(BJ), 0.43 eV (19%) in rev-vdW-DF2, 0.49 eV (21%) in RPBE. Of 8 differences over 0.3 eV between those cases, r²SCAN+rVV10 had the right sign in 8, and was off by 0.63 eV (39%) on average. Most of the references rest on desorption peaks with an assumed prefactor, and are uncertain by about 15%. The largest misses, on diamond, are each for one mechanism. RPBE has no dispersion term, so can put a state that dispersion binds, as it does a large adsorbed molecule, far too high. The methods' agreement is therefore also counted without it."], "members": [{"member": "H", "r²SCAN+rVV10": 2.34, "HSE06-D3(BJ)": 2.33, "rev-vdW-DF2": 2.09, "RPBE": 2.14, "ωB97M-V": 2.89}, {"member": "none", "note": "Its own record lists a doubt. In one of its states a bare dimer is flat, and the methods disagree on what that costs.", "r²SCAN+rVV10": 2.26, "HSE06-D3(BJ)": 2.24, "rev-vdW-DF2": 2.01, "RPBE": 2.07}], "agreement": {"margin": 0.03, "all methods but RPBE": {"on_each_member's_sign": {"agree": 2, "disagree": 0}, "on_each_pair's_order": {"agree": 1, "disagree": 0}}, "all methods": {"on_each_member's_sign": {"agree": 2, "disagree": 0}, "on_each_pair's_order": {"agree": 1, "disagree": 0}}, "HSE06-D3(BJ) against r²SCAN+rVV10": {"on_each_member's_sign": {"agree": 2, "disagree": 0}, "on_each_pair's_order": {"agree": 1, "disagree": 0}, "mean_difference": -0.015, "mean_absolute_difference_as_percent_of_the_mean_size": 0.7, "mean_absolute_difference_in_changes_between_members_as_percent_of_their_mean_size": 12.5}, "rev-vdW-DF2 against r²SCAN+rVV10": {"on_each_member's_sign": {"agree": 2, "disagree": 0}, "on_each_pair's_order": {"agree": 1, "disagree": 0}, "mean_difference": -0.25, "mean_absolute_difference_as_percent_of_the_mean_size": 10.9, "mean_absolute_difference_in_changes_between_members_as_percent_of_their_mean_size": 0.0}, "RPBE against r²SCAN+rVV10": {"on_each_member's_sign": {"agree": 2, "disagree": 0}, "on_each_pair's_order": {"agree": 1, "disagree": 0}, "mean_difference": -0.195, "mean_absolute_difference_as_percent_of_the_mean_size": 8.5, "mean_absolute_difference_in_changes_between_members_as_percent_of_their_mean_size": 12.5}}}, {"quantity": "the largest rise on the whole way from the reactants to the products, any desorption included, in eV", "methods_and_checks": ["Plane-wave PAW DFT on slabs in the DFT code, with no zero-point terms. A learned potential proposed the structures, r²SCAN+rVV10 converged them, and any other method is a single point on those. This sort of step missed our check against measurements. Against 6 measured barriers to the desorption of H₂ from Si, Ge and diamond, and of HCl and HBr from Ge, with zero-point terms added and the lowest of our mechanisms for each, r²SCAN+rVV10 was off by 0.33 eV on average (15% of their mean size), and too high in 4. On the same structures the error was 0.34 eV (15%) in HSE06-D3(BJ), 0.43 eV (19%) in rev-vdW-DF2, 0.49 eV (21%) in RPBE. Of 8 differences over 0.3 eV between those cases, r²SCAN+rVV10 had the right sign in 8, and was off by 0.63 eV (39%) on average. Most of the references rest on desorption peaks with an assumed prefactor, and are uncertain by about 15%. The largest misses, on diamond, are each for one mechanism. RPBE has no dispersion term, so can put a state that dispersion binds, as it does a large adsorbed molecule, far too high. The methods' agreement is therefore also counted without it."], "members": [{"member": "H", "r²SCAN+rVV10": 2.34, "HSE06-D3(BJ)": 2.33, "rev-vdW-DF2": 2.22, "RPBE": 2.14, "ωB97M-V": 2.89}, {"member": "none", "note": "Its own record lists a doubt. In one of its states a bare dimer is flat, and the methods disagree on what that costs.", "r²SCAN+rVV10": 2.26, "HSE06-D3(BJ)": 2.24, "rev-vdW-DF2": 2.01, "RPBE": 2.07}], "agreement": {"margin": 0.03, "all methods but RPBE": {"on_each_member's_sign": {"agree": 2, "disagree": 0}, "on_each_pair's_order": {"agree": 1, "disagree": 0}}, "all methods": {"on_each_member's_sign": {"agree": 2, "disagree": 0}, "on_each_pair's_order": {"agree": 1, "disagree": 0}}, "HSE06-D3(BJ) against r²SCAN+rVV10": {"on_each_member's_sign": {"agree": 2, "disagree": 0}, "on_each_pair's_order": {"agree": 1, "disagree": 0}, "mean_difference": -0.015, "mean_absolute_difference_as_percent_of_the_mean_size": 0.7, "mean_absolute_difference_in_changes_between_members_as_percent_of_their_mean_size": 12.5}, "rev-vdW-DF2 against r²SCAN+rVV10": {"on_each_member's_sign": {"agree": 2, "disagree": 0}, "on_each_pair's_order": {"agree": 1, "disagree": 0}, "mean_difference": -0.185, "mean_absolute_difference_as_percent_of_the_mean_size": 8.0, "mean_absolute_difference_in_changes_between_members_as_percent_of_their_mean_size": 162.5}, "RPBE against r²SCAN+rVV10": {"on_each_member's_sign": {"agree": 2, "disagree": 0}, "on_each_pair's_order": {"agree": 1, "disagree": 0}, "mean_difference": -0.195, "mean_absolute_difference_as_percent_of_the_mean_size": 8.5, "mean_absolute_difference_in_changes_between_members_as_percent_of_their_mean_size": 12.5}}}, {"quantity": "the reaction energy, in eV", "methods_and_checks": ["Plane-wave PAW DFT on slabs in the DFT code, with no zero-point terms. A learned potential proposed the structures, r²SCAN+rVV10 converged them, and any other method is a single point on those. This sort of step missed our check against measurements. Against 6 measured barriers to the desorption of H₂ from Si, Ge and diamond, and of HCl and HBr from Ge, with zero-point terms added and the lowest of our mechanisms for each, r²SCAN+rVV10 was off by 0.33 eV on average (15% of their mean size), and too high in 4. On the same structures the error was 0.34 eV (15%) in HSE06-D3(BJ), 0.43 eV (19%) in rev-vdW-DF2, 0.49 eV (21%) in RPBE. Of 8 differences over 0.3 eV between those cases, r²SCAN+rVV10 had the right sign in 8, and was off by 0.63 eV (39%) on average. Most of the references rest on desorption peaks with an assumed prefactor, and are uncertain by about 15%. The largest misses, on diamond, are each for one mechanism. RPBE has no dispersion term, so can put a state that dispersion binds, as it does a large adsorbed molecule, far too high. The methods' agreement is therefore also counted without it."], "members": [{"member": "H", "r²SCAN+rVV10": 2.28, "HSE06-D3(BJ)": 2.3, "rev-vdW-DF2": 2.22, "RPBE": 2.07, "ωB97M-V": 2.68}, {"member": "none", "note": "Its own record lists a doubt. In one of its states a bare dimer is flat, and the methods disagree on what that costs.", "r²SCAN+rVV10": 2.01, "HSE06-D3(BJ)": 1.9, "rev-vdW-DF2": 1.55, "RPBE": 1.43}], "agreement": {"margin": 0.03, "all methods but RPBE": {"on_each_member's_sign": {"agree": 2, "disagree": 0}, "on_each_pair's_order": {"agree": 1, "disagree": 0}}, "all methods": {"on_each_member's_sign": {"agree": 2, "disagree": 0}, "on_each_pair's_order": {"agree": 1, "disagree": 0}}, "HSE06-D3(BJ) against r²SCAN+rVV10": {"on_each_member's_sign": {"agree": 2, "disagree": 0}, "on_each_pair's_order": {"agree": 1, "disagree": 0}, "mean_difference": -0.045, "mean_absolute_difference_as_percent_of_the_mean_size": 3.0, "mean_absolute_difference_in_changes_between_members_as_percent_of_their_mean_size": 48.1}, "rev-vdW-DF2 against r²SCAN+rVV10": {"on_each_member's_sign": {"agree": 2, "disagree": 0}, "on_each_pair's_order": {"agree": 1, "disagree": 0}, "mean_difference": -0.26, "mean_absolute_difference_as_percent_of_the_mean_size": 12.1, "mean_absolute_difference_in_changes_between_members_as_percent_of_their_mean_size": 148.1}, "RPBE against r²SCAN+rVV10": {"on_each_member's_sign": {"agree": 2, "disagree": 0}, "on_each_pair's_order": {"agree": 1, "disagree": 0}, "mean_difference": -0.395, "mean_absolute_difference_as_percent_of_the_mean_size": 18.4, "mean_absolute_difference_in_changes_between_members_as_percent_of_their_mean_size": 137.0}}}]}